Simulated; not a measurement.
{"formula": "Na3NdAc2Te6", "space_group": "C2/m", "property": "band gap", "method": {"name": "HSE06, without phonons or spin–orbit coupling, but for the values that name the coupling", "program": "our DFT code", "known_error": "In our tests on six semiconductors with 4f electrons in the core, HSE06's gap was narrower than the measured one, mostly an edge of absorption, by 0.35 eV on average and by up to 0.6."}, "notes": ["HSE06's band edges were sought on its k-mesh, at points where the ground state's bands lie at or near their edges, and where its own levels pointed to a narrower gap. So a place that symmetry doesn't fix is usually taken from those bands, and is only rough.", "Real 4f levels can lie within the gap, and absorb light below it.", "Coordinates of k are in the reciprocal axes of the conventional cell.", "The remaining notes are on the crystal's structure and ground state.", "Nd is calculated as trivalent, with its 4f electrons held in the core, so their moment and levels are left out. Its PAW file is pslibrary's, regenerated with an added f projector that was set by agreement with VASP.", "The ground state's values with spin–orbit coupling are our DFT code's without it, plus the changes that VASP finds in r²SCAN, since our DFT code can't add it with our PAW files that hold 4f electrons in the core."], "caution": "The crystal's structure or ground state is in some doubt; see the notes after the results.", "values": {"band_gap_eV": 2.07, "gap_type": "indirect", "valence_top_at": "near k = (0, 0.06, 0)", "conduction_bottom_at": "zone-boundary point k = (1, 0, 0)", "least_direct_gap_eV": 2.2, "least_direct_gap_at": "near k = (0.42, 0, 0.06)", "band_gap_with_spin_orbit_eV": 1.83, "least_direct_gap_with_spin_orbit_eV": 1.99}, "structure": {"cell": {"a": 20.079, "b": 4.672, "c": 9.198, "beta": 101.85}, "sites": [["Na", "2a", 0, 0, 0], ["Na", "4i", 0.333, 0, 0.6668], ["Nd", "2c", 0, 0, 0.5], ["Ac", "4i", 0.3349, 0, 0.1705], ["Te", "4i", 0.1627, 0, 0.5746], ["Te", "4i", 0.1655, 0, 0.0859], ["Te", "4i", 0.4977, 0, 0.7384]], "relaxed_in": "r²SCAN+rVV10", "starting_structure": "a calculated one from the Alexandria database"}, "ground_state": {"method": "r²SCAN+rVV10", "program": "our DFT code", "energy_above_hull_meV_per_atom": 5, "band_gap_eV": 1.74, "band_gap_with_spin_orbit_eV": 1.5, "magnetic_order_without_4f_moments": "none"}, "notes_on_the_results": {"notes": ["The gap with spin–orbit coupling is HSE06's, less the 0.24 eV that the coupling takes from the gap in VASP's r²SCAN on this structure. That is only an estimate, and may be too wide, since VASP's band edges weren't searched for. The least direct gap with it is estimated in the same way. The coupling can't be added in our DFT code, since our PAW files with 4f electrons in the core are only scalar-relativistic.", "The remaining notes are on the crystal's structure and ground state.", "The ground state's band edges weren't searched for again with spin–orbit coupling, so its gap with that may be too wide."]}, "run_times": {"this_property": ["Our DFT code, HSE06 single point with band energies (12 atoms, 25 k-points, bands at 8 k-points): 5.2 min on 32 vCPUs (Intel Xeon)."]}}